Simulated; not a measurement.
{"formula": "CdFe(SO4)2", "space_group": "C2/m", "property": "magnetic ground state among collinear orders", "method": {"name": "r²SCAN+U (U = 2.5 eV on Fe)", "program": "dft", "known_error": "On oxides and halides with a U in our tests, it told rightly whether a magnet has a net moment or is an antiferromagnet in 158 of 184, missed measured ordered moments by 0.3 μB on average, and gave an order to 10 of 11 that really have none. Its competing phases and elements may have used any of our builds. Put on one zero, their energies agreed within 0.13 meV per atom in nine of ten, but about one magnetic run in fifty ended in another state."}, "notes": ["The moments are spins alone, and a site's is that within a sphere whose radius is about 0.4 of its atom's shortest bond.", "In our tests on oxides, the gap in r²SCAN with a U missed measured ones by 0.5 eV on average, and was about as often too wide as too narrow."], "caution": "Some of these results are doubtful; see the notes after them.", "structure": {"cell": {"a": 8.109, "b": 5.299, "c": 6.904, "beta": 91.59}, "sites": [["Cd", "2a", 0, 0, 0], ["Fe", "2c", 0, 0, 0.5], ["S", "4i", 0.3549, 0, 0.7408], ["O", "4i", 0.2454, 0, 0.5687], ["O", "4i", 0.2685, 0, 0.9241], ["O", "8j", 0.0377, 0.2701, 0.2649]], "relaxed_in": "r²SCAN+U (U = 2.5 eV on Fe)", "starting_structure": "a calculated one, made by putting other elements into a structure from the Materials Project or the Crystallography Open Database and relaxing it with the learned potential PET-OMat"}, "values": {"magnetic_order": "antiferromagnetic", "kind_of_order_is_decided_in_this_method": true, "net_moment_μB_per_formula_unit": 0.0, "site_moments_μB": {"Fe": [3.46, -3.46]}, "list_of_orders": [{"order": "the ground state's order (spins opposed in half of the Fe–Fe pairs at 4.84 Å and none at 6.90 Å)", "energy_meV_per_magnetic_atom": -1.3}, {"order": "spins opposed in half of the Fe–Fe pairs at 4.84 Å and all at 6.90 Å", "energy_meV_per_magnetic_atom": -1.3}, {"order": "spins opposed in none of the Fe–Fe pairs at 4.84 Å and all at 6.90 Å", "energy_meV_per_magnetic_atom": 0.0}, {"order": "parallel spins", "energy_meV_per_magnetic_atom": 0}, {"order": "spins opposed in all of the Fe–Fe pairs at 4.84 Å and all at 6.90 Å", "energy_meV_per_magnetic_atom": 0.2}]}, "ground_state": {"method": "r²SCAN+U", "program": "dft", "energy_above_hull_meV_per_atom": 0}, "notes_on_the_results": {"notes": ["By their coarse meshes of k-points, the list's energies can be several meV off.", "Spins are opposed in half of the Fe–Fe pairs at 4.84 Å and in all at 5.30 Å. The spins form alternating (110) layers, 4.4 Å apart.", "This is the lowest state found from seven collinear starts. The list's distances and energies, per Fe, are from rougher runs with fewer k-points, on the structure relaxed from parallel spins. With the full k-points, and relaxed only where that promised a gain, this state lies 1.3 meV per Fe below parallel spins. Relaxing this order promised next to no gain, so its structure is the one to which the parallel start relaxed. The list leaves out further states, from +0.3 up.", "The electrons with a U may settle in several states, and this is the lowest that a search found in this cell."]}}